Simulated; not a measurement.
{"formula": "YRh8P2", "space_group": "C2/m", "property": "orbital make-up of the electronic states", "method": {"name": "r²SCAN, with Löwdin's projections of the states", "program": "our DFT code", "known_error": "In our tests on 61 crystals, our DFT code and VASP agreed within 0.05 eV on a centre and 1 point on a share nine times in ten, but another choice of orbitals often changes a share by 10 to 60% of itself, and typically moves a centre by 0.1 eV, or by 0.3 for an early metal's d and 0.7 for a metal's p."}, "notes": ["Our DFT code projects the states on free atoms' orbitals, made orthogonal by Löwdin's method, and our own script averages over energy, so counts and shares are approximate.", "A shell's centre is the mean energy of the middle 80% of its filled states, over all its element's atoms, and its marks are the means around their 10% and 90% points. Its count includes its share of the bonds, so a formally empty shell has one too.", "Energies are from the Fermi level, and states are counted down to −12 eV, or −17 for Y 4d and P 3p. A shell may have gaps between its marks, so its centre is a mean and needn't be a level. Weight in a distant band can pull a mark far out, and the centre too.", "Densities of states are of both spins, and are converged to about 5%, except beside narrow peaks and in dips. Those at the Fermi level are averaged over about 0.1 eV, so beside a steep edge they take in its tail.", "The rest of the states lies in shells that aren't named, such as most elements' outer s, or in no orbital, as between the atoms. Most metals' empty p shells aren't projected on, so their neighbours' counts and shares take in part of that weight.", "The d shell of Y is wide enough to take in part of the neighbours' states, so its weight in the filled states and at the Fermi level can be too high."], "structure": {"cell": {"a": 11.495, "b": 3.917, "c": 8.985, "beta": 126.6}, "sites": [["Y", "2a", 0, 0, 0], ["Rh", "4i", 0.0299, 0, 0.3738], ["Rh", "4i", 0.2573, 0, 0.8976], ["Rh", "4i", 0.3191, 0, 0.6493], ["Rh", "4i", 0.343, 0, 0.3597], ["P", "4i", 0.436, 0, 0.1976]], "relaxed_in": "r²SCAN", "starting_structure": "a calculated one from the Open Quantum Materials Database"}, "values": {"filled_shells": {"Y 4d": {"electrons_per_atom": 2.0, "centre_eV": -2.78, "lower_mark_eV": -7.4, "upper_mark_eV": -0.6}, "Rh 4d": {"electrons_per_atom": 8.2, "centre_eV": -2.74, "lower_mark_eV": -5.2, "upper_mark_eV": -0.6}, "P 3p": {"electrons_per_atom": 3.3, "centre_eV": -5.52, "lower_mark_eV": -6.8, "upper_mark_eV": -1.9}}, "states_at_the_fermi_level_per_eV_per_atom": 0.67, "mean_states_per_eV_per_atom_in_ranges_from_the_fermi_level": {"−1.5 to 0 eV": 1.13, "−0.3 to 0 eV": 0.97, "0 to 0.3 eV": 0.63, "0 to 1.5 eV": 0.56}, "shares_at_the_fermi_level_percent": {"Rh 4d": 85, "P 3p": 4, "Y 4d": 3, "the rest": 8}, "states_at_the_fermi_level_per_eV_per_atom_of_its_element": {"Y 4d": 0.24, "Rh 4d": 0.79, "P 3p": 0.13}}, "ground_state": {"method": "r²SCAN", "program": "our DFT code", "energy_above_hull_meV_per_atom": 65, "magnetic_order": "none"}, "notes_on_the_results": {"notes": ["Within 1.5 eV of the Fermi level the density of states, per eV and atom and averaged over about 0.1 eV, is highest (1.35) at the lower end of that range. Within 1.5 eV of the Fermi level it is lowest (0.44) at +1.30 eV."]}, "run_times": {"this_property": ["Our DFT code, r²SCAN single point with density of states (11 atoms, 10×10×10 k-mesh, 18×18×18 k-mesh for the density of states): 2.9 min on 16 vCPUs (Intel Xeon)."]}}